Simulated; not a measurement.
{"formula": "Li2Ag2TiS4", "space_group": "I-42m", "property": "lattice thermal conductivity", "of": {"temperature_K": 300}, "method": {"name": "the phonons' Boltzmann equation with three-phonon, four-phonon and isotope scattering, and wave-like tunnelling between branches, on forces from r²SCAN", "program": "The DFT code, phono3py 4.13 and FourPhonon 1.3, with our own scripts for the force constants", "known_error": "In our test of r²SCAN near 300 K on 7 crystals with such strongly damped phonons, it was typically a factor of 1.4 from the measured value, and mostly too low."}, "notes": ["The crystal is taken as perfectly ordered, and any mixing of its elements on one kind of site, as in a solid solution, would usually lower the conductivity, and greatly if their masses differ widely.", "The conductivity is a mean over directions, for the perfect lattice as it is at 0 K, whether or not that survives to this temperature.", "The force constants were fitted to the forces in 132 randomly displaced supercells, with Born charges found by perturbation theory with r²SCAN.", "The strongest bonds set the cubic forces' share, which says little of a loosely held atom.", "The carriers' medians are weighted by the heat that each mode carries, and that of the free path needn't be the product of the other two. These medians follow whichever modes still carry the heat, so more scattering can raise them.", "Branches are counted from the lowest at each wavevector.", "The phonons' mesh has 1,210 wavevectors, and a listed mode's share of the heat is that of all its equivalent wavevectors together. The modes nearest Γ also stand for the longer waves that the mesh misses, so their shares, and those of the lowest frequencies, depend on the mesh. The four-phonon rates are sampled at random, so the lifetime and share of a mode that is scattered mostly that way can be far off.", "Tunnelling between branches is in the conductivity, and is left out of the shares of the heat and of the medians.", "Wavevectors q are in the reciprocal axes of the conventional cell.", "The remaining notes are on the crystal's structure and ground state.", "r²SCAN puts Cu's and Ag's filled d levels too high, so such a compound's gap is typically 0.6 to 1.1 eV too narrow, and can close."], "caution": "Some of these results are doubtful; see the notes after them.", "values": {"conductivity_W_per_m_K": 1.6, "conductivity_by_axis_W_per_m_K": {"a": 1.7, "b": 1.7, "c": 1.4}, "isotopically_pure_conductivity_W_per_m_K": 1.6, "conductivity_in_100_nm_grains_W_per_m_K": 0.96, "conductivity_by_axis_within_one_100_nm_grain_W_per_m_K": {"a": 1.1, "b": 1.1, "c": 0.57}, "frequency_below_which_heat_is_carried_in_100_nm_grains_cm-1": {"50%": 33, "90%": 124}, "percent_of_heat_by_the_lowest_three_branches_in_100_nm_grains": 58, "lattice_thermal_diffusivity_mm2_per_s": 0.91, "isochoric_heat_capacity_MJ_per_m3_K": 1.76, "heat_carriers": {"median_free_path_nm": 72, "median_speed_km_per_s": 1.9, "median_lifetime_ps": 31, "percent_of_heat_capacity_that_carries_half_the_heat": 0.27}, "frequency_below_which_heat_is_carried_cm-1": {"50%": 23, "90%": 94}, "percent_of_heat_by_frequency_cm-1": {"0 to 20": 40, "20 to 40": 34, "40 to 60": 3, "60 to 80": 7, "80 to 100": 6, "100 to 120": 3, "120 to 140": 3, "over 140": 4}, "percent_of_heat_by_branch": {"1": 35, "2": 22, "3": 18, "4": 1, "5": 6, "6": 9, "7 to 27": 8}, "modes_that_carry_the_most_heat": [{"branch": 1, "at": "q = (1/11, 0, 1/5)", "equivalent_wavevectors": 8, "frequency_cm-1": 16, "speed_km_per_s": 1.8, "lifetime_ps": 130, "percent_of_heat": 6.6}, {"branch": 3, "at": "q = (0, 0, 1/5)", "equivalent_wavevectors": 2, "frequency_cm-1": 18, "speed_km_per_s": 2.8, "lifetime_ps": 130, "percent_of_heat": 5.3}, {"branch": 2, "at": "q = (1/11, 0, 1/5)", "equivalent_wavevectors": 8, "frequency_cm-1": 17, "speed_km_per_s": 2.0, "lifetime_ps": 74, "percent_of_heat": 4.8}, {"branch": 1, "at": "q = (1/11, 0, 0)", "equivalent_wavevectors": 4, "frequency_cm-1": 10, "speed_km_per_s": 1.9, "lifetime_ps": 140, "percent_of_heat": 4.3}, {"branch": 3, "at": "q = (1/11, 0, 0)", "equivalent_wavevectors": 4, "frequency_cm-1": 23, "speed_km_per_s": 4.1, "lifetime_ps": 32, "percent_of_heat": 4.3}, {"branch": 1, "at": "q = (1/11, 1/11, 1/5)", "equivalent_wavevectors": 8, "frequency_cm-1": 18, "speed_km_per_s": 1.6, "lifetime_ps": 110, "percent_of_heat": 4.3}, {"branch": 3, "at": "q = (1/11, 0, 1/5)", "equivalent_wavevectors": 8, "frequency_cm-1": 28, "speed_km_per_s": 3.3, "lifetime_ps": 23, "percent_of_heat": 4.0}, {"branch": 1, "at": "q = (1/11, 1/11, 0)", "equivalent_wavevectors": 4, "frequency_cm-1": 15, "speed_km_per_s": 1.9, "lifetime_ps": 120, "percent_of_heat": 3.3}], "heat_capacity_weighted_anharmonic_linewidth_percent_of_frequency": 5.6, "that_linewidth_without_four_phonon_scattering_percent": 3.6, "cubic_forces_at_classical_thermal_displacements_percent_of_harmonic": 21, "four_phonon_percent_of_heat_carrying_phonons_scattering": 26, "tunnelling_percent_of_conductivity": 8}, "structure": {"cell": {"a": 5.935, "c": 10.766}, "sites": [["Li", "4e", 0, 0, 0.2894], ["Ag", "4c", 0, 0.5, 0], ["Ti", "2a", 0, 0, 0], ["S", "8i", 0.2157, 0.2157, 0.1304]], "relaxed_in": "r²SCAN", "starting_structure": "a calculated one, made by putting other elements into a structure from the Materials Project or the Crystallography Open Database and relaxing it with the learned potential PET-OMat"}, "ground_state": {"method": "r²SCAN", "program": "dft", "energy_above_hull_meV_per_atom": 8, "magnetic_order": "none"}, "notes_on_the_results": {"notes": ["The conductivity would be 37% higher without four-phonon scattering, and unchanged in the relaxation-time approximation.", "Our own correction for the longest sound waves, which phono3py's mesh samples poorly, gives 18% of the conductivity.", "The grains' walls are taken to scatter every phonon. The conductivity in grains includes 0.13 W/(m K) of tunnelling, which was calculated again with the walls' scattering added to the modes' widths. The values by axis within one grain include tunnelling.", "Tunnelling isn't calculated again for the mean values without four-phonon scattering and with one isotope of each element, but is held at 0.13 W/(m K).", "By the fitted force constants, the lowest optical mode at Γ is 44 cm⁻¹, moving the atoms mostly along c, with 92% of its kinetic energy on Ag; and the lowest mode of the waves that double the cell, at q = (1/2, 1/2, 0), is 24 cm⁻¹, moving the atoms mostly perpendicular to c, with 88% of its kinetic energy on Ag and 12% on S. Under 40 cm⁻¹ the fit can be off by tens of cm⁻¹, and can hide a weak instability. A mode can be low because its atoms are heavy, so these shares needn't show which atom is held most loosely.", "At 300 K its phonons are strongly damped. Heat then also shifts their frequencies, which is left out, and can change the value by a third or more.", "A separate calculation of its harmonic spectrum, by frozen waves, found no imaginary mode at its own wavevectors."]}, "run_times": {"this_property": ["Drawing of randomly displaced supercells: 1 s on 4 vCPUs (Intel Xeon).", "r²SCAN single point, 70 runs: from 7 s (36 atoms, 12 k-points) to 24 s (45 atoms, 16 k-points) on 16 vCPUs (Intel Xeon), summing to 15 min.", "r²SCAN single point, 66 runs: from 17 s (27 atoms, 9 k-points) to 48 s (45 atoms, 6 k-points) on 4 vCPUs (Intel Xeon), summing to 30 min.", "r²SCAN DFPT permittivity and Born charges with their ground state (9 atoms, 75 k-points, further k-points of its own for the field's response): 35 s on 4 vCPUs (Intel Xeon).", "phono3py and FourPhonon, phonon Boltzmann transport with three-phonon scattering and randomly sampled four-phonon processes, after a fit of force constants to given forces (9 atoms, 1,210 three-phonon q-points): 4.3 min on 16 vCPUs (AMD EPYC).", "Together these used 7.1 vCPU-hours."]}}